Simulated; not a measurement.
{"formula": "Ho5Ga3", "space_group": "P4/ncc", "property": "relaxed structure and formation energy", "method": {"name": "r²SCAN", "program": "our DFT code", "known_error": "On compounds of trivalent lanthanides with 4f in the core in our tests, it missed measured volumes by 1.5% and five formation enthalpies by 0.1 eV per atom on average. Its competing phases and elements may have used any of our builds. Put on one zero, their energies agreed within 0.13 meV per atom in nine of ten, but about one magnetic run in fifty ended in another state."}, "notes": ["A learned potential took the relaxation's first steps, and DFT finished it. No distortion of lower symmetry was looked for, except any that an order of spins or orbitals brings, so the crystal may be unstable against one.", "The hull is built from a list of measured and predicted phases of these elements, in the same method. Most of those were relaxed by a learned potential and then loosely by DFT, which in a few left the potential's cell as it was.", "The states at the Fermi level are averaged over about 0.1 eV.", "A label such as Ho1 counts that element's sites, in the structure's order.", "Ho is calculated as trivalent, with its 4f electrons held in the core, so their moment and levels are left out. Its PAW file is pslibrary's, regenerated with an added f projector that was set by agreement with VASP."], "values": {"formation_energy_eV_per_atom": -0.588, "energy_above_hull_meV_per_atom": 11, "band_gap_eV": 0.0, "states_at_fermi_level_per_eV_per_atom": 0.61, "unenhanced_sommerfeld_coefficient_mJ_per_K2_per_mol_of_atoms": 1.44, "density_g_per_cm3": 8.59, "volume_Å3_per_atom": 24.98, "magnetic_order_without_4f_moments": "none", "dimensions_of_bonding": 3, "is_polar": false, "nearest_neighbours_Å": {"Ga–Ga": 2.61, "Ho–Ga": 2.99}, "neighbours": {"Ho1": "6 Ga (4 at 3.01, 1 at 3.17 and 1 at 3.83 Å) and 8 Ho (4 at 3.43 and 4 at 3.55 Å)", "Ho2": "5 Ga at 2.99 to 3.21 Å and 8 Ho at 3.37 to 3.86 Å", "Ga1": "10 Ho (9 at 3.10 to 3.21 and 1 at 3.83 Å)", "Ga2": "1 Ga at 2.61 Å and 8 Ho at 2.99 to 3.08 Å"}, "lowest_mixture_of_other_formulas": [{"formula": "Ho3Ga2", "space_group": "I4/mcm", "share_of_atoms": 0.938, "formation_energy_eV_per_atom": -0.639, "structure_is_from": "the Materials Project"}, {"formula": "Ho", "share_of_atoms": 0.062}], "energy_above_that_mixture_meV_per_atom": 11}, "structure": {"origin_choice": 2, "cell": {"a": 7.557, "c": 13.994}, "sites": [["Ho", "4c", 0.25, 0.25, 0.2323], ["Ho", "16g", 0.0706, 0.5906, 0.1031], ["Ga", "4c", 0.25, 0.25, 0.0056], ["Ga", "8f", 0.1278, 0.8722, 0.25]], "relaxed_in": "r²SCAN", "before_relaxation": {"source": "a calculated one from the Materials Project", "space_group": "P4/ncc", "origin_choice": 2, "cell": {"a": 7.554, "c": 14.006}, "sites": [["Ho", "4c", 0.25, 0.25, 0.2312], ["Ho", "16g", 0.0704, 0.5921, 0.1033], ["Ga", "4c", 0.25, 0.25, 0.0058], ["Ga", "8f", 0.1274, 0.8726, 0.25]]}}, "notes_on_the_results": {"notes": ["The formation energy is relative to hcp Ho (with weak ferromagnetic 5d moments in r²SCAN; another order or stacking of that metal may lie slightly lower) and α-Ga.", "Another structure of this formula, one built by analogy in space group I4/mcm, lies 3 meV per atom above the crystal, which counts as a tie, and has nearly the same volume.", "The relaxed crystal is itself among the listed phases, one from the Materials Project, and the Materials Project or the COD lists a sample in its space group.", "Formation energies here have false steps from one lanthanide to the next. The energy above the hull mostly cancels these steps. These calculations overstate the lanthanides' contraction.", "No lower state came from starting with parallel or opposed spins.", "Its lanthanide's own metal may have a lower magnetic order or stacking than we have counted, which could raise the energy above the hull slightly.", "In r²SCAN the crystal came out without moments, but a metal with much Ho can have a lower state with weak 5d moments, as the element has. Its formation energy, and any height above the hull, would then be slightly too high."]}, "run_times": {"relaxation_and_ground_state": ["The learned potential PET-OMat, first guess at the structure, which DFT may not use (32 atoms): 9 s on 4 vCPUs (AMD EPYC).", "Our DFT code, r²SCAN single point (32 atoms, 18 k-points, spin-polarised): 2.1 min on 4 vCPUs (AMD EPYC).", "Our DFT code, r²SCAN single point, 12 runs: from 13 s (32 atoms, 64 k-points, light settings) to 4.0 min (64 atoms, 32 k-points, spin-polarised, light settings) on 16 vCPUs (AMD EPYC), summing to 15 min.", "Our DFT code, r²SCAN relaxation (32 atoms, 75 k-points, 5 steps): 21 s on 16 vCPUs (AMD EPYC).", "Our DFT code, r²SCAN single point with band energies (32 atoms, 64 k-points, bands at 58 k-points): 52 s on 16 vCPUs (AMD EPYC).", "Together these used 4.4 vCPU-hours."]}}